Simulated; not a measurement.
{"formula": "SnO2", "space_group": "P4_2/mnm", "property": "the thermal expansion, the Grüneisen parameter, and the volume and bulk modulus when warm", "method": {"name": "quasi-harmonic phonons, starting from the crystal as relaxed in r²SCAN", "program": "The DFT code; the learned potential PET-OMAD; the learned potential PET-MAD; the learned potential PET-OMat", "settings": {"functional": "PBEsol", "axes": false}, "run_in": "PBEsol", "by_quantity": ["bulk modulus: PBEsol, Reuss's bound at 300 K, on the crystal relaxed again in that", "Grüneisen parameter: PBEsol, quasi-harmonic to first order, at 300 K, on the crystal relaxed again in that", "heat capacity: PBEsol, quasi-harmonic to first order, at constant pressure, with the electrons' part, if any, at 300 K, on the crystal relaxed again in that", "linear thermal expansion: PBEsol, quasi-harmonic to first order, at 300 K, on the crystal relaxed again in that; a mean over directions", "mean linear thermal expansion: PBEsol, quasi-harmonic to first order, on the crystal relaxed again in that; a mean over directions"], "in_general": "Phonons at a few wavevectors are calculated with the crystal pulled and pushed, after relaxing it in the chosen functional. Grüneisen's relation gives the expansion, at the volume of 0 K. Further anharmonicity and magnetic disorder are left out. For 50 simple crystals at 300 K, PBEsol and r²SCAN were typically 5–10% off measurement, and one time in ten a quarter off (Adachi, 2009; Corruccini and Gniewek, 1961; others). The DFT code gives the forces and stresses. Our own scripts take the compliance and the phonons by finite differences, and sum over the modes. Learned potentials, on structures that they relaxed, usually guide the choice of wavevectors and swelling.", "caveats": ["Learned potentials only chose its wavevectors and screened its stability.", "This first-order formula was chosen here over the full quasi-harmonic one because it matched measured expansions better, and this crystal may have been among those compared."]}, "caution": "Some of these results are doubtful; see the notes after them.", "structure": {"cell": {"a": 4.76, "c": 3.201}, "sites": [["Sn", "2a", 0, 0, 0], ["O", "4f", 0.3059, 0.3059, 0]], "relaxed_in": "r²SCAN", "starting_structure": "a measured one from the Crystallography Open Database"}, "values": {"mean_linear_thermal_expansion_at_300_K_by_PBEsol_in_10⁻⁶/K": 3.8, "mean_linear_thermal_expansion_from_300_to_1000_K_by_PBEsol_in_10⁻⁶/K": 5.2, "mean_Grüneisen_parameter_at_300_K_by_PBEsol": 0.8, "thermal_pressure_coefficient_at_300_K_by_PBEsol_in_MPa/K": 2.06, "Reuss_bulk_modulus_at_300_K_by_PBEsol_in_GPa": "180.0 (and 186.8 at 0 K without vibrations)", "heat_capacity_at_constant_pressure_at_300_K_by_PBEsol_in_J/(K·mol_of_atoms)": 19.0, "volume_at_300_K_with_vibrations_by_PBEsol_in_Å³_per_atom": "12.27 (and 12.18 without them)", "mean_linear_thermal_expansion_at_300_K_in_the_full_quasi-harmonic_approximation_by_PBEsol_in_10⁻⁶/K": 3.8, "share_of_the_positive_part_of_the_expansion_at_300_K_that_modes_with_a_negative_Grüneisen_parameter_cancel_by_PBEsol_in_%": 14}, "notes_on_the_results": {"notes": ["Thermal expansion, quasi-harmonic to first order, in the DFT code with PBEsol, after relaxing the crystal again in that method, to 12.18 Å³ per atom. The phonons are frozen waves at 6 special wavevectors, in supercells of up to 36 atoms, with the crystal pulled and pushed by up to 0.8%. As a check, a set that samples the zone more coarsely (one special wavevector, in a supercell of 24 atoms) gives a mean coefficient of 3.9 × 10⁻⁶/K and a mean Grüneisen parameter of 0.82. Both sets were chosen by the learned potentials PET-OMAD and PET-MAD, which give 4.3 and 4.6 × 10⁻⁶/K for the mean coefficient, on structures that the potentials relaxed and DFT didn't.", "At 300 K the mean linear coefficient is 3.8 × 10⁻⁶/K. The mean coefficient is 0.7 at 100 K, 2.4 at 200 K, 4.5 at 400 K, 5.0 at 500 K, 5.4 at 700 K, 5.7 at 1000 K and 5.8 at 1300 K, and averages 5.2 from 300 to 1000 K. The modes and the stiffness are kept as at 0 K, so a real crystal's coefficient usually rises further when hot.", "At 300 K the coefficient is the mean Grüneisen parameter, 0.80, times the heat capacity, 2.56 J/(K cm³), over three times the bulk modulus, 181.3 GPa by Reuss's bound, all at the volume that zero-point motion gives at 0 K. The first two multiply to the thermal pressure coefficient, by which the pressure rises at fixed volume: 2.06 MPa/K. The full quasi-harmonic approximation, which lets the crystal soften as it swells and here, as a simplification, takes each frequency as a straight line in the strain, gives 3.8 × 10⁻⁶/K, and in insulators tends to overshoot.", "The lowest third of the modes, at 158 cm⁻¹ on average and with 71% of their kinetic energy on Sn, have a Grüneisen parameter of 0.35, and add 0.7 × 10⁻⁶/K to the mean coefficient. For the middle third (338 cm⁻¹, 75% on O) those are 0.78 and 1.3, and for the highest (601 cm⁻¹, 96% on O) 1.66 and 1.8. In the coarser set of wavevectors the parameters differ from these by up to 0.18, and the frequencies by up to 4%. Modes with a negative Grüneisen parameter cancel 14% of what the rest adds. In the coarser set that share is 11%.", "Zero-point motion changes the static crystal's volume by +0.63%, and warming to 300 K by a further +0.15%, which makes 12.27 Å³ per atom. That takes the bulk modulus from the static crystal's 186.8 GPa to 180.0. The heat capacity at 300 K is 18.9 J/(K·mol of atoms) at constant volume, and 19.0 at constant pressure.", "The calculated modes' frequencies follow, in cm⁻¹ at the volume of 0 K, with each one's Grüneisen parameter under an even pressure in brackets. At q = (0, 0, 1/6), which stands for 16.7% of the zone: 2 × 60 (0.47), 128 (1.03), 134 (−3.59), 192 (0.64), 2 × 217 (−0.47), 2 × 255 (1.74), 330 (0.55), 2 × 477 (1.31), 549 (1.35), 2 × 563 (2.30), 606 (1.69), 646 (1.24), 719 (1.68). At q = (1/2, 0, 1/6), which stands for 33.3% of the zone: 2 × 130 (0.67), 2 × 156 (0.87), 2 × 202 (0.70), 2 × 218 (0.44), 2 × 303 (0.56), 2 × 469 (1.51), 2 × 497 (1.54), 2 × 594 (1.70), 2 × 709 (1.74). At q = (1/2, 1/2, 1/6), which stands for 16.7% of the zone: 2 × 87 (−0.49), 2 × 174 (0.65), 2 × 198 (0.83), 2 × 225 (−0.42), 2 × 311 (1.36), 2 × 486 (1.32), 2 × 502 (1.36), 2 × 566 (2.21), 2 × 708 (1.63). At Z, which stands for 8.3% of the zone: 2 × 126 (−0.63), 2 × 179 (1.74), 2 × 243 (−0.07), 2 × 252 (0.06), 2 × 286 (0.97), 2 × 533 (1.16), 2 × 546 (2.55), 2 × 580 (1.11), 2 × 671 (1.74). At R, which stands for 16.7% of the zone: 2 × 119 (−0.26), 2 × 152 (1.53), 2 × 230 (−0.31), 2 × 241 (−0.12), 2 × 315 (1.13), 2 × 468 (2.03), 2 × 533 (1.18), 2 × 612 (1.55), 2 × 675 (1.83). At A, which stands for 8.3% of the zone: 2 × 98 (−1.99), 2 × 195 (1.72), 2 × 217 (−0.51), 2 × 243 (−0.02), 2 × 296 (0.77), 2 × 502 (1.23), 2 × 542 (1.17), 2 × 544 (2.54), 2 × 687 (1.64). Here q is in the reciprocal axes of the conventional cell.", "In DFT the crystal is stable at the wavevectors that were calculated, near the volume that zero-point motion gives it, and hasn't been tested elsewhere. It is stable throughout the zone in the learned potentials PET-OMAD, PET-MAD and PET-OMat, on structures that the potentials relaxed and DFT didn't. Left out are defects, melting and other changes of phase, and any anharmonicity beyond the modes' shift with strain."]}, "run_times": {"this_calculation": ["PBEsol single point, 12 runs (6 atoms): from 1 s (175 k-points) to 8 s (648 k-points) on 4 vCPUs (Intel Xeon), summing to 46 s.", "PBEsol single point, 40 runs: from 9 s (12 atoms, 350 k-points) to 2.5 min (24 atoms, 196 k-points) on 16 vCPUs (Intel Xeon), summing to 30 min.", "PBEsol relaxation, 2 runs (6 atoms): 5 s (175 k-points, 6 steps) and 10 s (250 k-points, 2 steps) on 4 vCPUs (Intel Xeon).", "The learned potential PET-OMAD, relaxation, and quasi-harmonic phonons in supercells (6-atom unit cell): 39 s on 4 vCPUs (AMD EPYC).", "The learned potential PET-MAD, relaxation, and quasi-harmonic phonons in supercells (6-atom unit cell): 53 s on 4 vCPUs (AMD EPYC).", "The learned potential PET-OMat, relaxation, and quasi-harmonic phonons in supercells (6-atom unit cell): 39 s on 4 vCPUs (AMD EPYC).", "Together these used 8.1 vCPU-hours."]}}